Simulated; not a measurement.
{"formula": "Ag2NpBr6", "space_group": "P-31m", "property": "a calculation that gave no result", "of": {"calculation": "the peeling of one layer"}, "method": {"name": "the peeling of one layer, for the crystal as relaxed in r²SCAN+rVV10", "program": "The DFT code for the ground state"}, "notes": ["The remaining notes are on the crystal's structure and ground state.", "A partly filled 5f shell has several states in r²SCAN, and a calculation can end in one that is up to 0.1 eV per atom above the lowest, with another gap and another ranking of the magnetic orders.", "The ground state's moments on neptunium are the spins alone, without the orbital moments that spin–orbit coupling brings. The real moments on neptunium, and their order, may be quite different, or they may vanish.", "r²SCAN puts the filled 5f levels of neptunium too high and the empty ones too low, so the real gap may be much wider than r²SCAN's, as it was by 1.5 to 2 eV in our tests of three dioxides.", "r²SCAN+rVV10 can choose the wrong magnetic order, or give one to a crystal that really has none."], "caution": "The crystal's structure or ground state is in some doubt; see the notes after the results.", "structure": {"cell": {"a": 6.854, "c": 6.487}, "sites": [["Ag", "2c", "1/3", "2/3", 0], ["Np", "1a", 0, 0, 0], ["Br", "6k", 0.3242, 0, 0.2587]], "relaxed_in": "r²SCAN+rVV10", "starting_structure": "a calculated one, made by putting other elements into a structure from the Materials Project or the Crystallography Open Database and relaxing it with the learned potential PET-OMat"}, "notes_on_the_results": {"notes": ["One of the crystal's layers was to be taken out into vacuum, but the free layer's band gap or moments differ so much from the crystal's that its magnetic electrons may have settled in another state, so the two energies aren't compared.", "The remaining notes are on the crystal's structure and ground state.", "The magnetic order is undecided, since the lowest states are too close to rank with confidence.", "The gap depends on the order: in r²SCAN+rVV10 and on the same k-points, another state, with opposed spins and no net moment, has a gap that is 0.11 eV wider."]}, "run_times": {"this_calculation": ["r²SCAN+rVV10 single point, 2 runs (9 atoms, spin-polarised): 98 s (150 k-points) and 1.7 min (25 k-points, cell with vacuum) on 4 vCPUs (Intel Xeon).", "r²SCAN+rVV10 single point (9 atoms, 25 k-points, spin-polarised, cell with vacuum): 1.9 min on 16 vCPUs (Intel Xeon).", "Together these used 44 vCPU-minutes."], "relaxation_and_ground_state": ["r²SCAN+rVV10 single point, 5 runs: from 18 s (9 atoms, 4×4×4 k-mesh, light settings) to 63 s (18 atoms, 32 k-points, spin-polarised, light settings) on 4 vCPUs, summing to 3.3 min.", "r²SCAN+rVV10 single point, 6 runs (spin-polarised): from 26 s to 35 s (both of those: 18 atoms, 32 k-points, light settings) on 16 vCPUs (AMD EPYC), summing to 2.9 min.", "r²SCAN+rVV10 relaxation, 7 runs (spin-polarised): from 34 s (9 atoms, 150 k-points, 2 steps) to 2.2 min (18 atoms, 32 k-points, 11 steps) on 16 vCPUs (AMD EPYC), summing to 9.4 min.", "r²SCAN+rVV10 single point with band energies, 2 runs (9 atoms, 192 k-points, spin-polarised): 37 s (bands at 82 k-points) and 38 s (bands at 19 k-points) on 16 vCPUs (AMD EPYC).", "r²SCAN+rVV10 single point with band energies (9 atoms, 4×4×4 k-mesh, bands at 12 k-points, spin-polarised): 36 s on 4 vCPUs (AMD EPYC).", "r²SCAN+rVV10+SOC single point with band energies (9 atoms, 4×4×4 k-mesh, bands at 12 k-points): 54 s on 16 vCPUs (AMD EPYC).", "Together these used 4.1 vCPU-hours."]}}